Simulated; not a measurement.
{"formula": "Ba2YCu2InO7", "space_group": "P4/mmm", "property": "dielectric response", "method": {"name": "r²SCAN finite displacements for the vibrations and the Born charges, by forces and Berry phases, and HSE06 perturbation theory for the electronic permittivity, at 0 K, in its magnetic order", "program": "dft", "known_error": "In our tests of this method on magnetic insulators in which HSE06 gave a value, most of them with a U, the electronic permittivity was typically 5% from the measured one (12 crystals, whose mean errors reached 10%), and the static one typically 7% (15, many measured at room temperature, whose mean errors reached 21%)."}, "notes": ["Perturbation theory here doesn't take r²SCAN with spin, so the electronic permittivity is HSE06's, on the same structure.", "The indices and the reflectance, at normal incidence, hold well below the gap and above the vibrations, and the polarisability is by Clausius and Mossotti's relation. A single permittivity is a mean over directions, and the single index and the reflectance follow from the mean electronic permittivity. The principal indices are listed lowest first, and the birefringence is their spread.", "Tensors have x along a and y in the plane of a and b, and a Born tensor is that of the atom at its site's listed position, with a row for each direction of the field. An element's sites are numbered in the structure's order.", "The listed frequencies are harmonic, at Γ and transverse, with each degenerate set given once, and a negative one is imaginary. Stability away from Γ wasn't calculated.", "The remaining notes are on the crystal's structure and ground state.", "r²SCAN binds monovalent Cu in oxides too weakly against divalent Cu and the metal, by about 0.1 eV for each Cu atom in our test against measurement. So it makes Cu₂O unstable against CuO and Cu, though the real one is stable.", "r²SCAN can choose the wrong magnetic order, or give one to a crystal that really has none."], "caution": "Some of these results are doubtful; see the notes after them.", "structure": {"cell": {"a": 3.813, "c": 12.668}, "sites": [["Ba", "2g", 0, 0, 0.2931], ["Y", "1a", 0, 0, 0], ["Cu", "2h", 0.5, 0.5, 0.1255], ["In", "1d", 0.5, 0.5, 0.5], ["O", "1b", 0, 0, 0.5], ["O", "2h", 0.5, 0.5, 0.3414], ["O", "4i", 0, 0.5, 0.1133]], "relaxed_in": "r²SCAN", "starting_structure": "a calculated one from the Open Quantum Materials Database"}, "values": {"static_permittivity": null, "electronic_permittivity": 4.65, "ionic_permittivity": null, "refractive_index": 2.16, "principal_refractive_indices": [2.055, 2.205, 2.205], "birefringence": 0.15, "reflectance_below_the_gap": 0.134, "electronic_polarisability_Å3_per_formula_unit": 24.1, "static_permittivity_tensor": null, "electronic_permittivity_tensor": [[4.86, 0, 0], [0, 4.86, 0], [0, 0, 4.22]], "born_charges_e": [{"site": "Ba", "mean": 2.73, "tensor": [[2.56, 0, 0], [0, 2.56, 0], [0, 0, 3.06]]}, {"site": "Y", "mean": 3.85}, {"site": "Cu", "mean": 1.89, "tensor": [[2.42, 0, 0], [0, 2.42, 0], [0, 0, 0.83]]}, {"site": "In", "mean": 3.19, "tensor": [[3.41, 0, 0], [0, 3.41, 0], [0, 0, 2.77]]}, {"site": "O1", "mean": -2.63, "tensor": [[-2.74, 0, 0], [0, -2.74, 0], [0, 0, -2.42]]}, {"site": "O2", "mean": -2.32, "tensor": [[-2.27, 0, 0], [0, -2.27, 0], [0, 0, -2.42]]}, {"site": "O3", "mean": -2.25, "tensor": [[-3.0, 0, 0], [0, -1.97, 0], [0, 0, -1.79]]}], "infrared_active_frequencies_cm-1": [-204, 67, 91, 113, 163, 186, 201, 260, 329, 353, 425, 601, 621], "permittivity_that_each_adds": null, "other_optical_frequencies_cm-1": [70, 130, 136, 146, 186, 241, 331, 381, 434, 549, 614], "highest_polar_longitudinal_frequency_cm-1": 682}, "ground_state": {"method": "r²SCAN", "program": "dft", "energy_above_hull_meV_per_atom": 56, "magnetic_order": "antiferromagnetic"}, "notes_on_the_results": {"notes": ["The static permittivity is too unsure to count as a result. A vibration at Γ is imaginary, at 204i cm⁻¹, so in r²SCAN the crystal would distort, unless zero-point motion or heat holds it. The ions' response holds only at a minimum. Moving the atoms along the vibration at 204i cm⁻¹ would lower the space group to Amm2 or Pmm2, or further, depending on how its components are combined. From the electrons and the real vibrations alone, the static permittivity would be 12.9 in the plane of a and b and 11.7 along c, with a mean of 12.5. That leaves out a polar vibration that came out imaginary or at zero, so a real crystal's value may be far higher for a field along that vibration's dipole.", "The lowest optical vibration's kinetic energy is 73% O and 26% In, and the highest one's 86% O and 14% Cu.", "By site, the lowest vibration's kinetic energy is 69% O1 and 26% In.", "Where the gap without exact exchange is narrow or closed, as it is here, HSE06's electronic permittivity can be far off.", "Whether it has a gap depends on its magnetic state, since it is a metal in at least one other that was tried.", "The structure's symmetry forbids piezoelectricity.", "For comparison, the crystal was relaxed again and calculated wholly in PBEsol, with a U of 7 eV on Cu. Its volume there is 1.7% smaller. Its gap on the k-mesh is then 0.75 eV. That gives a mean electronic permittivity of 6.52 and no firm static one, with the lowest vibration at 199i cm⁻¹. That relaxation, and any run in PBEsol with phonons or Berry phases, count in this record's times, but not in its values.", "The remaining notes are on the crystal's structure and ground state.", "Without a U, the gap in r²SCAN of a compound with moments on an open d shell can be several times too narrow."]}, "run_times": {"this_property": ["r²SCAN finite-difference Γ-point phonons with their ground state (26 atoms, 64 k-points, spin-polarised): 24 min on 16 vCPUs (Intel Xeon).", "r²SCAN single point with Berry-phase polarisation, 19 runs (26 atoms, 147 k-points, spin-polarised): 29 s to 2.6 min each on 16 vCPUs (Intel Xeon), summing to 22 min.", "HSE06 single point (26 atoms, 32 k-points, spin-polarised): 1.8 min on 16 vCPUs (Intel Xeon).", "HSE06 DFPT permittivity and Born charges with their ground state (26 atoms, 32 k-points, further k-points of its own for the field's response, spin-polarised): 12 min on 32 vCPUs (Intel Xeon).", "PBEsol+U single point, 4 runs (26 atoms, spin-polarised): from 31 s (32 k-points) to 81 s (128 k-points) on 4 vCPUs (Intel Xeon), summing to 3.5 min.", "PBEsol+U search for the lowest filling of the orbitals (26 atoms, 8 k-points, spin-polarised, light settings): 1.8 min on 4 vCPUs (Intel Xeon).", "PBEsol+U relaxation (26 atoms, 64 k-points, spin-polarised, 7 steps): 31 s on 16 vCPUs (Intel Xeon).", "PBEsol+U single point with band energies, 3 runs (26 atoms, 100 k-points, spin-polarised): from 22 s (bands at 22 k-points) to 55 s (bands at 60 k-points) on 16 vCPUs (Intel Xeon), summing to 1.8 min.", "PBEsol+U DFPT Γ-point phonons, permittivity and Born charges with their ground state (26 atoms, 64 k-points, further k-points of its own for the field's response, spin-polarised): 6.9 min on 16 vCPUs (Intel Xeon).", "Together these used 22 vCPU-hours."]}}